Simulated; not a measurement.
{"formula": "Cu2Mg(PO4)2", "space_group": "C2", "property": "magnetic ground state among collinear orders", "method": {"name": "r²SCAN", "program": "dft", "known_error": "On insulators without a U in our tests, it told rightly whether a magnet has a net moment or is an antiferromagnet in 124 of 135, missed measured ordered moments by 0.4 μB on average, and gave an order to 9 of 22 that really have none. Its competing phases and elements may have used any of our builds. Put on one zero, their energies agreed within 0.13 meV per atom in nine of ten, but about one magnetic run in fifty ended in another state."}, "notes": ["The moments are spins alone, and a site's is that within a sphere whose radius is about 0.4 of its atom's shortest bond.", "A label such as Cu1 counts that element's sites, in the structure's order."], "caution": "Some of these results are doubtful; see the notes after them.", "values": {"magnetic_order": "antiferromagnetic", "kind_of_order_is_decided_in_this_method": true, "net_moment_μB_per_formula_unit": 0.0, "site_moments_μB": {"Cu1": [0.69, -0.69], "Cu2": [0.72, -0.72], "O1": [0.04, -0.04], "O2": [0.06, -0.06], "O3": [0.04, -0.04], "O4": [0.05, -0.05]}, "list_of_orders": [{"order": "the ground state's order (spins opposed in half of the Cu1–Cu2 pairs at 3.76 Å, half at 3.97 Å and none of the Cu1–Cu1 pairs at 5.49 Å)", "energy_meV_per_magnetic_atom": -5.1}, {"order": "spins opposed in half of the Cu1–Cu2 pairs at 3.76 Å, half at 3.97 Å and all of the Cu1–Cu1 pairs at 5.49 Å", "energy_meV_per_magnetic_atom": -4.7}, {"order": "spins opposed in half of the Cu1–Cu2 pairs at 3.76 Å, all at 3.97 Å and half of the Cu1–Cu1 pairs at 5.49 Å", "energy_meV_per_magnetic_atom": -3.1}, {"order": "parallel spins", "energy_meV_per_magnetic_atom": 0}, {"order": "spins opposed in all of the Cu1–Cu2 pairs at 3.76 Å, half at 3.97 Å and half of the Cu1–Cu1 pairs at 5.49 Å", "energy_meV_per_magnetic_atom": 0.5}]}, "structure": {"cell": {"a": 5.51, "b": 9.499, "c": 6.058, "beta": 116.24}, "sites": [["Cu", "2a", 0, 0, 0], ["Cu", "2b", 0, 0.2342, 0.5], ["Mg", "2a", 0, 0.3465, 0], ["P", "2a", 0, 0.6385, 0], ["P", "2b", 0, 0.8936, 0.5], ["O", "4c", 0.043, 0.9924, 0.3225], ["O", "4c", 0.1029, 0.5362, 0.8619], ["O", "4c", 0.2343, 0.7399, 0.1569], ["O", "4c", 0.2494, 0.7985, 0.6456]], "relaxed_in": "r²SCAN", "starting_structure": "a calculated one from the Materials Project"}, "ground_state": {"method": "r²SCAN", "program": "dft", "energy_above_hull_meV_per_atom": 75}, "notes_on_the_results": {"notes": ["By their coarse meshes of k-points, the list's energies can be several meV off.", "Another structure of this formula, one from the Materials Project in space group P1, lies 71 meV per atom below the crystal.", "Spins are opposed in half of the Cu1–Cu2 pairs at 3.76 Å and in half at 3.97 Å. The spins form (001) layers 2.7 Å apart, two up and two down.", "This is the lowest state found from 11 collinear starts. The list's distances and energies, per Cu, are from rougher runs with fewer k-points, on the structure relaxed from parallel spins. With the full k-points, and relaxed only where that promised a gain, this state lies 5.0 meV per Cu below parallel spins. Relaxing this order promised next to no gain, so its structure is the one to which the parallel start relaxed. The list leaves out further states, from −3.0 up.", "Without a U, the gap in r²SCAN of a compound with moments on an open d shell can be several times too narrow."]}}